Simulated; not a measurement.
{"formula": "Cs2PdI2Cl4", "space_group": "I4/mmm", "property": "large polarons", "method": {"name": "r²SCAN+rVV10, by Fröhlich's model and Feynman's solution of it, from the band masses, the Born charges and the vibrations at Γ, with the response to a field in r²SCAN", "program": "dft", "known_error": "In our tests on six simple semiconductors and halides, the electrons' coupling lay within 20% of the value that follows from measurements in five (listed by Devreese, arXiv:cond-mat/0004497) and was half of it in CuCl (whose measured phonon we took from memory), and holes, edges of d or f bands and compounds of Pb, Bi or Po weren't tested."}, "notes": ["Spin–orbit coupling is left out. Where an edge is made of the levels of I, other than s levels, it can change that carrier's mass severalfold, and the other values change with the mass.", "Masses are in electron masses, at the polar phonons' energy from each band edge, and α is the Fröhlich coupling. The model leaves out short-range forces, which can trap a carrier whatever its α.", "Here k is in the reciprocal vectors of the cell that is given.", "The remaining notes are on the crystal's structure and ground state.", "With spin–orbit coupling a gap in r²SCAN+rVV10 is usually too narrow, so it needn't be nearer the real one than the gap without."], "caution": "Some of these results are doubtful; see the notes after them.", "structure": {"cell": {"a": 8.082, "c": 8.817}, "sites": [["Cs", "4d", 0, 0.5, 0.25], ["Pd", "2a", 0, 0, 0], ["I", "4e", 0, 0, 0.3391], ["Cl", "8h", 0.2026, 0.2026, 0]], "relaxed_in": "r²SCAN+rVV10", "starting_structure": "a measured one from the Crystallography Open Database"}, "values": {"electron_frohlich_coupling": 1.86, "electron_polaron_binding_meV": 23, "electron_polaron_mass_m_e": 0.33, "hole_frohlich_coupling": 3.69, "hole_polaron_binding_meV": 47, "hole_polaron_mass_m_e": null, "mean_longitudinal_polar_phonon_meV": 12}, "ground_state": {"method": "r²SCAN+rVV10", "program": "dft", "energy_above_hull_meV_per_atom": 0, "magnetic_order": "none"}, "notes_on_the_results": {"notes": ["ε∞ is 7.64 and ε₀ is 17.8, and 1/ε∞ − 1/ε₀, as a mean over directions, is 0.0785. The longitudinal polar modes that screen most lie between 8 and 14 meV.", "Electrons, at the zone-boundary point k = (0, 0, 1): the conductivity mass is 0.19, and α uses ⟨√m⟩² = 0.38. Summed over the polar modes, α is 1.86, and with a mean phonon of 12 meV the length √(ħ/2mω) is 28.9 Å. The polaron is bound by 23.0 meV, and its mass is 0.33. With the band's anisotropy, the coupling adds to the polaron's mass, to first order, as α = 2.87 would in a round band. By direction and band, the masses run from about 0.069 to 1.8 or more, so one mass stands for them only roughly.", "Holes, at Γ: the conductivity mass is 1.3, and α uses ⟨√m⟩² = 1.7, over 2 bands. Summed over the polar modes, α is 3.69, and with a mean phonon of 12 meV the length √(ħ/2mω) is 13.4 Å. The polaron is bound by 47.5 meV, and its mass is 4.9. With the band's anisotropy, the coupling adds to the polaron's mass, to first order, as α = 5.72 would in a round band. The bands' mixing, which is left out, would make the polaron heavier. By direction and band, the masses run from about 0.67 to 46 or more, so one mass stands for them only roughly. The polaron's mass counts as no value, since at so strong a coupling it rises steeply with any error in α, and the carrier may trap itself. The conductivity mass and the polaron's mass are unsure, since they depend on how the band is interpolated and averaged between the calculated directions.", "Each band within 0.12 eV of an edge is calculated out to 0.4 Å⁻¹ from it, and interpolated smoothly between the calculated directions. The conductivity mass is from the carriers' mean squared speed in those bands, by Boltzmann's weights. Their kT is set to two fifths of the phonons' energy, so that a parabolic band's current would be carried at that energy.", "For the coupling and the range of masses, a band is taken as a parabola in each direction, which understates α and the polaron's mass where it flattens further out. Where it doesn't reach the phonons' energy, the parabola is fitted where it comes nearest to that, and is rough. In the coupling, a split-off band counts by its Boltzmann factor at 300 K, or is left out if it's over 0.04 eV away and flat in some direction. A polaron's mass is the conductivity mass times the factor that Feynman's whole solution gives for the ellipsoid that best fits its band.", "With so narrow a calculated gap, ε∞ and a light band's mass can be far off, and the polarons' values with them.", "The remaining notes are on the crystal's structure and ground state.", "In our tests on compounds of Rh, Ir, Pd, Pt or Au with oxygen or a halogen, so narrow a gap in r²SCAN+rVV10 was typically 45 to 65% narrower than HSE06's, which may itself be too wide."]}, "run_times": {"this_property": ["r²SCAN+rVV10 finite-difference Γ-point phonons with their ground state (9 atoms, 5×5×5 k-mesh): 37 s on 16 vCPUs (AMD EPYC).", "r²SCAN DFPT permittivity and Born charges with their ground state (9 atoms, 5×5×5 k-mesh, 11×11×11 k-mesh for the density and further k-points of its own for the field's response): 5.2 min on 16 vCPUs (Intel Xeon).", "r²SCAN+rVV10 single point with band energies, 2 runs (9 atoms, 5×5×5 k-mesh, bands at 49 k-points): 9 s each on 16 vCPUs (AMD EPYC).", "Together these used 98 vCPU-minutes."]}}